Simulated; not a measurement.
{"formula": "CaBi2Ta2O9", "space_group": "C2/m", "property": "electric field gradients and quadrupole couplings", "method": {"name": "r²SCAN", "program": "dft", "known_error": "In our tests on 74 crystals, 83 quadrupole couplings of various elements lay typically 10% from the measured ones, and within 25% four times in five, though small ones can be far off."}, "notes": ["The gradients are for atoms at rest. Vzz is the tensor's principal value of largest size. A coupling is the size of eQVzz/h, for the isotope's tabulated quadrupole moment Q (Stone, IAEA, INDC(NDS)-0833, 2021, and for Bi arXiv:2503.19488). A site's number counts its element's sites in the structure's order. The gradients are calculated with harder PAW data than usual, which can change the gradients at elements other than Bi by about a tenth.", "Spin–orbit coupling is left out, which can move the gradients at and beside Bi and Ta. In our tests it moved some heavy elements' by next to nothing, and Bi's in Bi₂Se₃ by over half."], "caution": "Some of these results are doubtful; see the notes after them.", "values": {"sites": {"Ca": {"Vzz_1e21_V_per_m2": 0.27, "asymmetry": 0.22, "isotope": "43Ca", "quadrupole_coupling_size_MHz": 0.269, "highest_NQR_line_MHz": 0.057}, "Bi": {"Vzz_1e21_V_per_m2": -51.2, "asymmetry": 0.08, "Vzz_axis": "at 38° to its shortest bond (to O)", "isotope": "209Bi", "quadrupole_coupling_size_MHz": 522, "highest_NQR_line_MHz": 87.0}, "Ta": {"Vzz_1e21_V_per_m2": -11.1, "asymmetry": 0.35, "isotope": "181Ta", "quadrupole_coupling_size_MHz": 852, "highest_NQR_line_MHz": 180}, "O1": {"Vzz_1e21_V_per_m2": 1.99, "asymmetry": 0.03, "isotope": "17O", "quadrupole_coupling_size_MHz": 1.23, "highest_NQR_line_MHz": 0.37}, "O2": {"Vzz_1e21_V_per_m2": -3.7, "asymmetry": 0.97, "isotope": "17O", "quadrupole_coupling_size_MHz": 2.29, "highest_NQR_line_MHz": 0.609}, "O3": {"Vzz_1e21_V_per_m2": -3.47, "asymmetry": 0.65, "isotope": "17O", "quadrupole_coupling_size_MHz": 2.15, "highest_NQR_line_MHz": 0.602}, "O4": {"Vzz_1e21_V_per_m2": 1.71, "asymmetry": 0.95, "isotope": "17O", "quadrupole_coupling_size_MHz": 1.06, "highest_NQR_line_MHz": 0.281}}}, "structure": {"cell": {"a": 5.521, "b": 5.521, "c": 12.757, "beta": 99.05}, "sites": [["Ca", "2a", 0, 0, 0], ["Bi", "4i", 0.2511, 0, 0.3995], ["Ta", "4i", 0.4333, 0, 0.8366], ["O", "2b", 0, 0.5, 0], ["O", "4h", 0, 0.2537, 0.5], ["O", "4i", 0.3988, 0, 0.6865], ["O", "8j", 0.1982, 0.2518, 0.8555]], "relaxed_in": "r²SCAN", "starting_structure": "a calculated one from the Materials Project"}, "ground_state": {"method": "r²SCAN", "program": "dft", "energy_above_hull_meV_per_atom": 44, "magnetic_order": "none"}, "notes_on_the_results": {"notes": ["By Löwdin's projections, Bi's p orbital along the axis of Vzz holds 0.63 electrons, and the two across it 0.50 each on average. These counts move charge from anions to cations, so they compare only between sites with like neighbours, and to about 0.03 electron. In our tests an imbalance of under 0.2 electron followed the gradient poorly.", "Where the asymmetry is near 1, Vzz's sign and axis say little.", "The remaining notes are on the crystal's structure and ground state.", "The crystal's relaxation began in space group P-1 with 14 atoms in the primitive cell, and ended within 0.03 Å of the higher symmetry of space group C2/m.", "The crystal lies 44 meV per atom above another structure of this formula, a measured one (COD 1526607) in space group Cmc2_1.", "Without spin–orbit coupling, a wide gap in r²SCAN of an oxide of Bi is typically within about 10% of the measured edge of absorption."]}, "run_times": {"this_property": ["r²SCAN single point with electric field gradients (14 atoms, 240 k-points, 800 eV cutoff): 27 s on 16 vCPUs (AMD EPYC).", "r²SCAN single point (14 atoms, 240 k-points): 13 s on 16 vCPUs (AMD EPYC).", "Together these used 11 vCPU-minutes."]}}